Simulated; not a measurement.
{"formula": "RhPd3Sb2", "space_group": "Ibam", "property": "orbital make-up of the electronic states", "method": {"name": "r²SCAN, with Löwdin's projections of the states", "program": "our DFT code", "known_error": "In our tests on 61 crystals, our DFT code and VASP agreed within 0.05 eV on a centre and 1 point on a share nine times in ten, but another choice of orbitals often changes a share by 10 to 60% of itself, and typically moves a centre by 0.1 eV, or by 0.3 for an early metal's d and 0.7 for a metal's p."}, "notes": ["Our DFT code projects the states on free atoms' orbitals, made orthogonal by Löwdin's method, and our own script averages over energy, so counts and shares are approximate.", "A shell's centre is the mean energy of the middle 80% of its filled states, over all its element's atoms, and its marks are the means around their 10% and 90% points. Its count includes its share of the bonds, so a formally empty shell has one too.", "Energies are from the Fermi level, and states are counted down to −12 eV, or −17 for Sb 5s and Sb 5p. A shell may have gaps between its marks, so its centre is a mean and needn't be a level. Weight in a distant band can pull a mark far out, and the centre too.", "Densities of states are of both spins, and are converged to about 5%, except beside narrow peaks and in dips. Those at the Fermi level are averaged over about 0.1 eV, so beside a steep edge they take in its tail.", "The rest of the states lies in shells that aren't named, such as most elements' outer s, or in no orbital, as between the atoms. Most metals' empty p shells aren't projected on, so their neighbours' counts and shares take in part of that weight.", "These states are calculated without spin–orbit coupling, which would split Sb 5p."], "values": {"filled_shells": {"Rh 4d": {"electrons_per_atom": 8.5, "centre_eV": -2.99, "lower_mark_eV": -5.5, "upper_mark_eV": -1.3}, "Pd 4d": {"electrons_per_atom": 9.4, "centre_eV": -3.32, "lower_mark_eV": -5.3, "upper_mark_eV": -1.6}, "Sb 5s": {"electrons_per_atom": 1.6, "centre_eV": -10.4, "lower_mark_eV": -11.5, "upper_mark_eV": -3.6}, "Sb 5p": {"electrons_per_atom": 3.2, "centre_eV": -4.55, "lower_mark_eV": -6.4, "upper_mark_eV": -1.2}}, "states_at_the_fermi_level_per_eV_per_atom": 0.43, "mean_states_per_eV_per_atom_in_ranges_from_the_fermi_level": {"−1.5 to 0 eV": 0.48, "−0.3 to 0 eV": 0.3, "0 to 0.3 eV": 0.62, "0 to 1.5 eV": 0.49}, "shares_at_the_fermi_level_percent": {"Sb 5p": 35, "Pd 4d": 31, "Rh 4d": 21, "Sb 5s": 3, "the rest": 10}, "states_at_the_fermi_level_per_eV_per_atom_of_its_element": {"Rh 4d": 0.53, "Pd 4d": 0.27, "Sb 5s": 0.043, "Sb 5p": 0.46}}, "structure": {"cell": {"a": 5.715, "b": 12.992, "c": 5.74}, "sites": [["Rh", "4a", 0, 0, 0.25], ["Pd", "4b", 0.5, 0, 0.25], ["Pd", "8j", 0.2421, 0.3342, 0], ["Sb", "8j", 0.237, 0.1331, 0]], "relaxed_in": "r²SCAN", "starting_structure": "a calculated one from the Alexandria database"}, "ground_state": {"method": "r²SCAN", "program": "our DFT code", "energy_above_hull_meV_per_atom": 38, "magnetic_order": "none"}, "notes_on_the_results": {"notes": ["Within 1.5 eV of the Fermi level the density of states, per eV and atom and averaged over about 0.1 eV, is highest (1.27) at the lower end of that range. Within 1.5 eV of the Fermi level it is lowest (0.19) at −0.60 eV."]}, "run_times": {"this_property": ["Our DFT code, r²SCAN single point with density of states (12 atoms, 7×7×7 k-mesh, 13×13×13 k-mesh for the density of states): 41 s on 16 vCPUs (AMD EPYC)."]}}